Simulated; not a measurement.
{"formula": "CaZnPF", "space_group": "P4/nmm", "property": "elastic stiffness", "method": {"name": "r²SCAN, from the stresses under strains of about 1% with the atoms relaxed, at 0 K", "program": "dft", "known_error": "In our tests of r²SCAN on semiconductors and insulators without moments, the bulk modulus was typically 6% from the measured one (167 crystals), and the shear modulus 4%, mostly too high (57)."}, "notes": ["The constants are the independent ones, in Voigt's notation, with x along a and y in the plane of a and b.", "The first three moduli are a polycrystal's, as Hill's means of Reuss's and Voigt's bounds, and they give the sound speeds and the Debye temperature. The hydrostatic bulk modulus is a single crystal's, in the limit of zero pressure. The minimum conductivity is Cahill's estimate of what vibrations alone would carry in the same solid fully disordered, at high temperature, and isn't the crystal's.", "An elastically stable crystal can still have unstable vibrations.", "The remaining notes are on the crystal's structure and ground state.", "The gap in r²SCAN is typically 20 to 30% too narrow, by our tests."], "structure": {"origin_choice": 2, "cell": {"a": 3.893, "c": 8.638}, "sites": [["Ca", "2c", 0.25, 0.25, 0.3505], ["Zn", "2a", 0.75, 0.25, 0], ["P", "2c", 0.25, 0.25, 0.8267], ["F", "2b", 0.75, 0.25, 0.5]], "relaxed_in": "r²SCAN", "starting_structure": "a calculated one from the Alexandria database"}, "values": {"bulk_modulus_GPa": 71.4, "shear_modulus_GPa": 38.3, "young_modulus_GPa": 97.4, "poisson_ratio": 0.27, "elastically_stable": true, "elastic_constants_GPa": {"C11": 165, "C12": 25.9, "C13": 40.4, "C33": 107, "C44": 32.4, "C66": 27.0}, "density_g_per_cm3": 3.94, "hydrostatic_bulk_modulus_GPa": 70.6, "bulk_modulus_bounds_GPa": [70.6, 72.2], "shear_modulus_bounds_GPa": [36.2, 40.4], "universal_anisotropy_index": 0.6, "bulk_over_shear_modulus": 1.87, "young_moduli_along_x_y_z_GPa": [149, 149, 90.3], "linear_compressibilities_along_x_y_z_per_TPa": [3.89, 3.89, 6.38], "longitudinal_sound_speed_km_per_s": 5.57, "transverse_sound_speed_km_per_s": 3.12, "mean_sound_speed_km_per_s": 3.47, "debye_temperature_K": 407, "minimum_lattice_thermal_conductivity_W_per_m_K": 1.0}, "ground_state": {"method": "r²SCAN", "program": "dft", "energy_above_hull_meV_per_atom": 38, "magnetic_order": "none"}, "run_times": {"this_property": ["r²SCAN relaxation in a fixed cell for the elastic constants, 2 runs (8 atoms, 144 k-points, 4 steps): 8 s each on 16 vCPUs (AMD EPYC).", "r²SCAN relaxation in a fixed cell for the elastic constants, 3 runs (8 atoms, 144 k-points): from 6 s (1 step) to 13 s (3 steps) on 4 vCPUs (AMD EPYC), summing to 30 s.", "Together these used 6.3 vCPU-minutes."]}}